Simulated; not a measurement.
{"formula": "NbV2Mo", "space_group": "Pmma", "property": "orbital make-up of the electronic states", "method": {"name": "r²SCAN, with Löwdin's projections of the states", "program": "our DFT code", "known_error": "In our tests on 61 crystals, our DFT code and VASP agreed within 0.05 eV on a centre and 1 point on a share nine times in ten, but another choice of orbitals often changes a share by 10 to 60% of itself, and typically moves a centre by 0.1 eV, or by 0.3 for an early metal's d and 0.7 for a metal's p."}, "notes": ["Our DFT code projects the states on free atoms' orbitals, made orthogonal by Löwdin's method, and our own script averages over energy, so counts and shares are approximate.", "A shell's centre is the mean energy of the middle 80% of its filled states, over all its element's atoms, and its marks are the means around their 10% and 90% points. Its count includes its share of the bonds, so a formally empty shell has one too.", "Energies are from the Fermi level, and states are counted down to −17 eV. A shell may have gaps between its marks, so its centre is a mean and needn't be a level. Weight in a distant band can pull a mark far out, and the centre too.", "Densities of states are of both spins, and are converged to about 5%, except beside narrow peaks and in dips. Those at the Fermi level are averaged over about 0.1 eV, so beside a steep edge they take in its tail.", "The rest of the states lies in shells that aren't named, such as most elements' outer s, or in no orbital, as between the atoms. Most metals' empty p shells aren't projected on, so their neighbours' counts and shares take in part of that weight."], "structure": {"cell": {"a": 3.126, "b": 4.409, "c": 8.725}, "sites": [["Nb", "2e", 0.25, 0, 0.1389], ["V", "2e", 0.25, 0, 0.6075], ["V", "2f", 0.25, 0.5, 0.3851], ["Mo", "2f", 0.25, 0.5, 0.867]], "relaxed_in": "r²SCAN", "starting_structure": "a calculated one from the Alexandria database"}, "values": {"filled_shells": {"Nb 4d": {"electrons_per_atom": 4.3, "centre_eV": -2.16, "lower_mark_eV": -3.9, "upper_mark_eV": -0.5}, "V 3d": {"electrons_per_atom": 3.9, "centre_eV": -1.33, "lower_mark_eV": -2.9, "upper_mark_eV": -0.3}, "Mo 4d": {"electrons_per_atom": 5.3, "centre_eV": -2.21, "lower_mark_eV": -3.8, "upper_mark_eV": -0.6}}, "states_at_the_fermi_level_per_eV_per_atom": 1.02, "mean_states_per_eV_per_atom_in_ranges_from_the_fermi_level": {"−1.5 to 0 eV": 1.44, "−0.3 to 0 eV": 1.18, "0 to 0.3 eV": 0.92, "0 to 1.5 eV": 0.68}, "shares_at_the_fermi_level_percent": {"V 3d": 57, "Nb 4d": 18, "Mo 4d": 13, "the rest": 12}, "states_at_the_fermi_level_per_eV_per_atom_of_its_element": {"Nb 4d": 0.73, "V 3d": 1.17, "Mo 4d": 0.52}}, "ground_state": {"method": "r²SCAN", "program": "our DFT code", "energy_above_hull_meV_per_atom": 70, "magnetic_order": "none"}, "notes_on_the_results": {"notes": ["Within 1.5 eV of the Fermi level the density of states, per eV and atom and averaged over about 0.1 eV, is highest (1.60) at −0.50 eV. Within 1.5 eV of the Fermi level it is lowest (0.49) at +0.70 eV."]}, "run_times": {"this_property": ["Our DFT code, r²SCAN single point with density of states (8 atoms, 352 k-points, 2,520-point k-mesh for the density of states): 32 s on 16 vCPUs (Intel Xeon)."]}}